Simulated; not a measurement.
{"formula": "Sc3ZnIn", "space_group": "Cmcm", "property": "orbital make-up of the electronic states", "method": {"name": "r²SCAN, with Löwdin's projections of the states", "program": "our DFT code", "known_error": "In our tests on 61 crystals, our DFT code and VASP agreed within 0.05 eV on a centre and 1 point on a share nine times in ten, but another choice of orbitals often changes a share by 10 to 60% of itself, and typically moves a centre by 0.1 eV, or by 0.3 for an early metal's d and 0.7 for a metal's p."}, "notes": ["Our DFT code projects the states on free atoms' orbitals, made orthogonal by Löwdin's method, and our own script averages over energy, so counts and shares are approximate.", "A shell's centre is the mean energy of the middle 80% of its filled states, over all its element's atoms, and its marks are the means around their 10% and 90% points. Its count includes its share of the bonds, so a formally empty shell has one too.", "In our tests against measurement (in arXiv:1505.05245 and arXiv:2007.11150), r²SCAN put the d states of Zn and Cd 1.6 to 3.2 eV too high.", "Energies are from the Fermi level, and states are counted down to −17 eV. A shell may have gaps between its marks, so its centre is a mean and needn't be a level. Weight in a distant band can pull a mark far out, and the centre too.", "Densities of states are of both spins, and are converged to about 5%, except beside narrow peaks and in dips. Those at the Fermi level are averaged over about 0.1 eV, so beside a steep edge they take in its tail.", "The rest of the states lies in shells that aren't named, such as most elements' outer s, or in no orbital, as between the atoms. Most metals' empty p shells aren't projected on, so their neighbours' counts and shares take in part of that weight.", "The d shell of Sc is wide enough to take in part of the neighbours' states, so its weight in the filled states and at the Fermi level can be too high.", "These states are calculated without spin–orbit coupling, which would split In 5p.", "The remaining notes are on the crystal's structure and ground state.", "r²SCAN can give a metal moments that are too large, or that the real one lacks, and can choose the wrong order."], "structure": {"cell": {"a": 4.893, "b": 17.934, "c": 4.893}, "sites": [["Sc", "4c", 0, 0.0576, 0.25], ["Sc", "4c", 0, 0.2497, 0.25], ["Sc", "4c", 0, 0.4414, 0.25], ["Zn", "4c", 0, 0.6489, 0.25], ["In", "4c", 0, 0.8477, 0.25]], "relaxed_in": "r²SCAN", "starting_structure": "a calculated one from the Alexandria database"}, "values": {"filled_shells": {"Sc 3d": {"electrons_per_atom": 1.9, "centre_eV": -1.38, "lower_mark_eV": -4.1, "upper_mark_eV": -0.3}, "Zn 3d": {"electrons_per_atom": 10.0, "centre_eV": -7.27, "lower_mark_eV": -7.4, "upper_mark_eV": -7.2}, "In 5s": {"electrons_per_atom": 1.3, "centre_eV": -6.11, "lower_mark_eV": -7.5, "upper_mark_eV": -3.6}, "In 5p": {"electrons_per_atom": 3.0, "centre_eV": -2.25, "lower_mark_eV": -4.9, "upper_mark_eV": -0.8}}, "states_at_the_fermi_level_per_eV_per_atom": 0.52, "mean_states_per_eV_per_atom_in_ranges_from_the_fermi_level": {"−1.5 to 0 eV": 0.71, "−0.3 to 0 eV": 0.5, "0 to 0.3 eV": 0.63, "0 to 1.5 eV": 1.04}, "shares_at_the_fermi_level_percent": {"Sc 3d": 81, "In 5p": 3, "the rest": 15}, "states_at_the_fermi_level_per_eV_per_atom_of_its_element": {"Sc 3d": 0.71, "Zn 3d": 0.008, "In 5s": 0.006, "In 5p": 0.088}}, "ground_state": {"method": "r²SCAN", "program": "our DFT code", "energy_above_hull_meV_per_atom": 75, "magnetic_order": "ferromagnetic"}, "notes_on_the_results": {"notes": ["Within 1.5 eV of the Fermi level the density of states, per eV and atom and averaged over about 0.1 eV, is highest (1.50) at the upper end of that range. Within 1.5 eV of the Fermi level it is lowest (0.49) at −0.10 eV."]}, "run_times": {"this_property": ["Our DFT code, r²SCAN single point with density of states (10 atoms, 448 k-points, 14×14×14 k-mesh for the density of states, spin-polarised): 74 s on 16 vCPUs (AMD EPYC)."]}}